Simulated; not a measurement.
{"formula": "AgMg2InS4", "space_group": "I-42m", "property": "point defect", "of": {"defect": "Ag vacancy"}, "method": {"name": "DD-RSH-CAM supercell at one k-point, with the atoms held where r²SCAN left them after a search in PBEsol, and corrected for its size", "program": "VASP 6.6.1, with our DFT code for the band gap and the permittivities, and pydefect 0.10.1 for the correction", "known_error": "This sort of defect wasn't checked systematically, but donors' levels deeper than 0.1 eV were 0.4 eV from measured ones on average, and anion vacancies' 0.2 eV."}, "notes": ["Charges from +1 to −1 were calculated, in a supercell of 48 atoms whose images lie 10.8 Å apart. There, at one mean-value k-point, away from Γ, VASP relaxed eight defect structures with PBEsol, and then, with r²SCAN, the best at each charge that the defect held. A relaxation stops, often at its first step in the second functional, once it is predicted to gain under 4 meV more in the first or 8 meV in the second, and that gain is counted. One that runs out of steps may have up to 50 meV left. The size correction (after Kumagai and Oba) uses a static permittivity of 7.4 to 7.6 by axis.", "Only the nearest neighbours are listed, so longer bonds may be left out.", "The remaining notes are on the crystal's structure and ground state.", "r²SCAN puts Cu's and Ag's filled d levels too high, so such a compound's gap is typically 0.6 to 1.1 eV too narrow, and can close."], "caution": "Some of these results are doubtful; see the notes after them.", "structure": {"cell": {"a": 5.797, "c": 11.238}, "sites": [["Ag", "2a", 0, 0, 0], ["Mg", "4d", 0, 0.5, 0.25], ["In", "2b", 0, 0, 0.5], ["S", "8i", 0.2429, 0.2429, 0.3698]], "relaxed_in": "r²SCAN", "starting_structure": "a calculated one from the Alexandria database"}, "values": {"host_band_gap_eV": 3.61, "stable_charges": [1, -1], "further_charges_may_be_stable": true, "transition_levels": [{"charges": "+1/-1", "above_valence_band_eV": 0.97, "below_conduction_band_eV": 2.64}]}, "ground_state": {"method": "r²SCAN", "program": "our DFT code", "energy_above_hull_meV_per_atom": 15, "magnetic_order": "none"}, "notes_on_the_results": {"notes": ["VASP then ran DD-RSH-CAM on three of the defect's structures and on the perfect cell, with the atoms held. Those are the states that were stable in r²SCAN or might become so, and the hybrid hasn't tested any other charge. The valence-band top is the perfect cell's highest level, moved by r²SCAN's step from its k-point to the true top, and the gap of 3.6 eV is DD-RSH-CAM's by our DFT code. DD-RSH-CAM's share of exact exchange falls from 100% at short range to 21% at long range, which is the inverse of the crystal's electronic permittivity, and is half way between at 0.4 Å.", "As the Fermi level rises through the gap, the defect's charge goes from +1 to −1. (+1/−1) lies 0.97 eV above the valence-band top and 2.64 eV below the conduction-band bottom. It takes more than one electron at once (negative U), and there the charge 0 lies 0.22 eV higher.", "Counting from the valence-band top, the study from r²SCAN's energies, in HSE06's gap of 2.8 eV, has (+1/0) unsettled at 0.03 eV; (0/−1) at 0.56 eV. That puts (0/−1) 2.26 eV below HSE06's conduction-band bottom. That study's energy at a charge of 0 isn't plain r²SCAN's, whose self-interaction tends to spread a carrier. The trapped hole's energy is taken from its orbital, as calculated in the same structure without that carrier.", "At a charge of −1, its 4 nearest S (at first 2.57 Å away) move about 0.05 Å inwards. At a charge of +1, one S atom nearby moves 1.1 Å, and then has 1 S at 2.10 Å and 1 Mg at 2.56 Å, while one other S atom moves 1.0 Å.", "With self-interaction taken out, the study in r²SCAN traps a hole 0.56 eV from the valence-band top, at a charge of 0. Methods can differ by half an eV or more on such a carrier, even on one structure.", "The study in r²SCAN has these doubts, which the hybrid hasn't tested. With the Fermi level at the valence-band top, Mg on Ag's site and a distant vacancy of Mg together cost 1.0 eV less, so there this vacancy may turn into such a pair."]}, "run_times": {"this_property": ["Our DFT code, r²SCAN DFPT permittivity and Born charges with their ground state (8 atoms, 75 k-points, further k-points of its own for the field's response): 34 s on 4 vCPUs (AMD EPYC).", "Our DFT code, RPA@r²SCAN dielectric matrix at one q-point with its ground state (8 atoms, 4 k-points, 788 empty bands, 150 eV screening cutoff): 19 s on 16 vCPUs (AMD EPYC).", "Our DFT code, DD-RSH-CAM single point (8 atoms, 75 k-points): 38 s on 16 vCPUs (AMD EPYC).", "Our DFT code, r²SCAN single point (8 atoms, 75 k-points): 7 s on 4 vCPUs (AMD EPYC).", "Our DFT code, HSE06 single point (8 atoms, 75 k-points): 27 s on 16 vCPUs (AMD EPYC).", "Our DFT code, r²SCAN single point with band energies (8 atoms, 5×5×5 k-mesh, bands at 4 k-points): 8 s on 4 vCPUs (AMD EPYC).", "Our DFT code, r²SCAN DFPT Γ-point phonons, permittivity and Born charges with their ground state (8 atoms, 75 k-points, further k-points of its own for the field's response): 19 s on 16 vCPUs (AMD EPYC).", "pydefect, finite-size charge corrections, 13 runs: 2 to 3 s each on 4 vCPUs (AMD EPYC), summing to 29 s.", "Its runs, timed or not, include those on the perfect crystal, and the semilocal search for the defect's structures."]}}